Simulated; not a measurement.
{"formula": "Ta5Tc4Os", "space_group": "P4/mmm", "property": "electric field gradients and quadrupole couplings", "method": {"name": "r²SCAN", "program": "dft", "known_error": "These runs use's own PAW data, which differ from the ground state's."}, "notes": ["The gradients are for atoms at rest. Vzz is the tensor's principal value of largest size. A coupling is the size of eQVzz/h, for the isotope's tabulated quadrupole moment Q (Stone, IAEA, INDC(NDS)-0833, 2021). A site's number counts its element's sites in the structure's order.", "Spin–orbit coupling is left out, which can move the gradients at and beside Ta and Os. In our tests it moved some heavy elements' by next to nothing, and Bi's in Bi₂Se₃ by over half.", "We haven't compared a gradient at Os with measurement, so the known error doesn't cover it."], "values": {"sites": {"Ta1": {"Vzz_1e21_V_per_m2": -0.75, "asymmetry": 0.0, "isotope": "181Ta", "quadrupole_coupling_size_MHz": 57.6, "highest_NQR_line_MHz": 12.3}, "Ta2": {"Vzz_1e21_V_per_m2": -0.76, "asymmetry": 0.0, "isotope": "181Ta", "quadrupole_coupling_size_MHz": 57.9, "highest_NQR_line_MHz": 12.4}, "Ta3": {"Vzz_1e21_V_per_m2": 2.29, "asymmetry": 0.0, "isotope": "181Ta", "quadrupole_coupling_size_MHz": 175, "highest_NQR_line_MHz": 37.6}, "Tc1": {"Vzz_1e21_V_per_m2": null}, "Tc2": {"Vzz_1e21_V_per_m2": 2.41, "asymmetry": 0.0, "isotope": "99Tc", "quadrupole_coupling_size_MHz": 7.53, "highest_NQR_line_MHz": 1.25}, "Os": {"Vzz_1e21_V_per_m2": -15.6, "asymmetry": 0.0, "Vzz_axis": "along c", "isotope": "189Os", "quadrupole_coupling_size_MHz": 324, "highest_NQR_line_MHz": 162}}}, "structure": {"cell": {"a": 3.169, "c": 15.87}, "sites": [["Ta", "1a", 0, 0, 0], ["Ta", "2g", 0, 0, 0.1991], ["Ta", "2g", 0, 0, 0.3972], ["Tc", "2h", 0.5, 0.5, 0.1001], ["Tc", "2h", 0.5, 0.5, 0.3007], ["Os", "1d", 0.5, 0.5, 0.5]], "relaxed_in": "r²SCAN", "starting_structure": "a calculated one from the Open Quantum Materials Database"}, "ground_state": {"method": "r²SCAN", "program": "dft", "energy_above_hull_meV_per_atom": 17, "magnetic_order": "none"}, "notes_on_the_results": {"notes": ["In 10²¹ V/m², Vzz comes out as +0.65 (asymmetry 0.00) at Tc1. That isn't given as a value, since it changes much with the k-points.", "By Löwdin's projections in the DFT code, Os's d orbitals hold 7.00 electrons, and dxy + dx²−y² − (dxz + dyz)/2 − dz² is −0.02, with z along the axis of Vzz. These counts move charge from anions to cations, so they compare only between sites with like neighbours, and to about 0.03 electron. A positive imbalance makes Vzz more positive, but uneven p orbitals, which aren't counted, often outweigh it.", "At Ta1, Ta2, Ta3 and Tc2, a coarser mesh of k-points may change the gradient by up to a quarter, or by 0.04 × 10²¹ V/m² where it is small."]}, "run_times": {"this_property": ["r²SCAN single point with electric field gradients (10 atoms, 2,592 k-points): 1.9 min on 4 vCPUs (Intel Xeon).", "r²SCAN single point with electric field gradients on a coarser k-mesh as a check (10 atoms, 1,176 k-points): 89 s on 4 vCPUs (Intel Xeon).", "r²SCAN single point (10 atoms, 576 k-points): 46 s on 4 vCPUs (Intel Xeon).", "Together these used 17 vCPU-minutes."]}}